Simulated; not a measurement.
{"formula": "Ba3MnFe2O8", "space_group": "P-3m1", "property": "relaxed structure and formation energy", "method": {"name": "r²SCAN+U (U = 1.7 eV on Mn and 2.5 eV on Fe)", "program": "dft", "known_error": "On oxides and halides with a U in our tests, it missed measured formation enthalpies by 0.03 eV per atom and volumes by 1% on average. Its competing phases and elements may have used any of our builds. Put on one zero, their energies agreed within 0.13 meV per atom in nine of ten, but about one magnetic run in fifty ended in another state."}, "notes": ["A learned potential took the relaxation's first steps, and DFT finished it. No distortion of lower symmetry was looked for, except any that an order of spins or orbitals brings, so the crystal may be unstable against one.", "The hull is built from a list of measured and predicted phases of these elements, in the same method. Most of those were relaxed by a learned potential and then loosely by DFT, which in a few left the potential's cell as it was.", "The energies of the metals with a U, and of O₂, F₂ and Cl₂, each have a shift that is fitted to measured formation enthalpies.", "A label such as Ba1 counts that element's sites, in the structure's order.", "The formation energy is relative to bcc Ba, Mn's fitted energy, Fe's fitted energy and O₂'s fitted energy.", "Our list of phases has no other structure of this formula, so none was compared.", "Its gap is called direct or indirect in the zone of the magnetic cell, which is twice as large as the crystal's primitive cell and folds its bands.", "In our tests on oxides, the gap in r²SCAN with a U missed measured ones by 0.5 eV on average, and was about as often too wide as too narrow.", "r²SCAN+U can choose the wrong magnetic order, or give one to a crystal that really has none."], "values": {"formation_energy_eV_per_atom": -2.351, "energy_above_hull_meV_per_atom": 81, "band_gap_eV": 1.55, "gap_is_direct": false, "least_direct_gap_eV": 1.73, "density_g_per_cm3": 5.65, "volume_Å3_per_atom": 14.83, "magnetic_order": "antiferromagnetic", "kind_of_order_is_decided_in_this_method": true, "net_moment_μB_per_formula_unit": 0.0, "dimensions_of_bonding": 3, "is_polar": false, "nearest_neighbours_Å": {"Fe–O": 1.77, "Mn–O": 1.96, "Ba–O": 2.47}, "neighbours": {"Ba1": "12 O (6 at 2.96 and 6 at 3.29 Å)", "Ba2": "10 O (1 at 2.47, 6 at 2.85 and 3 at 2.92 Å)", "Mn": "6 O at 1.96 Å [MnO₆ octahedron]", "Fe": "4 O (1 at 1.77 and 3 at 1.89 Å) [FeO₄ tetrahedron, angles 104 to 115°]", "O1": "1 Fe at 1.77 Å and 4 Ba (1 at 2.47 and 3 at 3.29 Å)", "O2": "1 Fe at 1.89 Å, 1 Mn at 1.96 Å (Fe–O–Mn 167°) and 4 Ba (2 at 2.85, 1 at 2.92 and 1 at 2.96 Å)"}, "shortest_distances_of_other_pairs_Å": {"Ba–Fe": 3.14, "Ba–Mn": 3.49, "Mn–Fe": 3.83}, "lowest_mixture_of_other_formulas": [{"formula": "Ba2Fe2O5", "space_group": "P2_1/c", "share_of_atoms": 0.429, "formation_energy_eV_per_atom": -2.365, "structure_is_from": "the Materials Project"}, {"formula": "Ba4Mn3O10", "space_group": "Cmce", "share_of_atoms": 0.405, "formation_energy_eV_per_atom": -2.608, "structure_is_from": "the Materials Project"}, {"formula": "BaFe2O4", "space_group": "Cmc2_1", "share_of_atoms": 0.167, "formation_energy_eV_per_atom": -2.172, "structure_is_from": "the Materials Project"}], "energy_above_that_mixture_meV_per_atom": 81}, "structure": {"cell": {"a": 5.696, "c": 7.387}, "sites": [["Ba", "1a", 0, 0, 0], ["Ba", "2d", "1/3", "2/3", 0.341], ["Mn", "1b", 0, 0, 0.5], ["Fe", "2d", "1/3", "2/3", 0.7667], ["O", "2d", "1/3", "2/3", 0.0065], ["O", "6i", 0.1588, 0.8412, 0.6602]], "relaxed_in": "r²SCAN+U (U = 1.7 eV on Mn and 2.5 eV on Fe)", "before_relaxation": {"source": "a calculated one from the Alexandria database", "space_group": "P-3m1", "cell": {"a": 5.786, "c": 7.483}, "sites": [["Ba", "1a", 0, 0, 0], ["Ba", "2d", "1/3", "2/3", 0.3415], ["Mn", "1b", 0, 0, 0.5], ["Fe", "2d", "1/3", "2/3", 0.7675], ["O", "2d", "1/3", "2/3", 0.0065], ["O", "6i", 0.1599, 0.8401, 0.6622]]}}, "notes_on_the_results": {"notes": ["Through its 12 O, Ba1 shares faces with 6 Ba and 2 Mn, edges with 6 Ba and 6 Fe, and corners with 6 Ba. Through its 10 O, Ba2 shares faces with 6 Ba, 3 Mn and 1 Fe, edges with 3 Fe, and corners with 9 Ba and 1 Fe. Through its 6 O, Mn shares faces with 8 Ba, and corners with 6 Fe. Through its 4 O, Fe shares a face with 1 Ba, edges with 6 Ba, and corners with 1 Ba and 3 Mn.", "Occupations of the d shells' natural orbitals, out of 1 for each spin, with U = 2.5 eV on Fe and 1.7 eV on Mn: Mn, majority 1.00 × 2, 0.99, 0.59 × 2 and minority 0.23 × 2, 0.11 × 3; Fe, majority 1.00 × 2, 0.98 × 3 and minority 0.26, 0.23 × 2, 0.15 × 2."]}, "run_times": {"relaxation_and_ground_state": ["The learned potential PET-OMat, first guess at the structure, which DFT may not use (14 atoms): 11 s on 4 vCPUs (Intel Xeon).", "r²SCAN+U single point, 9 runs (spin-polarised): from 10 s (14 atoms, 48 k-points, light settings) to 23 s (28 atoms, 32 k-points, light settings) on 4 vCPUs (AMD EPYC), summing to 2.3 min.", "r²SCAN+U single point, 9 runs (spin-polarised): from 7 s (28 atoms, 24 k-points, light settings) to 16 s (56 atoms, 16 k-points, light settings) on 16 vCPUs (AMD EPYC), summing to 92 s.", "r²SCAN+U relaxation, 5 runs (spin-polarised): from 11 s (14 atoms, 48 k-points, 6 steps) to 19 s (28 atoms, 24 k-points, 5 steps) on 16 vCPUs (AMD EPYC), summing to 74 s.", "r²SCAN+U single point with band energies, 2 runs (28 atoms, 144 k-points, spin-polarised): 26 s (bands at 36 k-points) and 30 s (bands at 34 k-points) on 16 vCPUs (AMD EPYC).", "Together these used 69 vCPU-minutes."]}}